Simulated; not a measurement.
{"material": "Pt₃Te₄ on ZnO(10-10)", "family": "contacts to zinc oxide and gallium oxide", "design": {"semiconductor": "ZnO", "face": "(10-10)", "contact": "Pt3Te4"}, "name": "Pt₃Te₄ on ZnO(10-10)", "semiconductor": "ZnO", "semiconductor_face": "(10-10)", "contact": "Pt3Te4", "contact_structure": "relaxed from COD 8104024", "contact_space_group": "R-3m", "spin": "none, so any magnetic order is left out", "terminating_element": null, "segregated_element": null, "method": "Periodic cells of alternating semiconductor and contact, each with two interfaces and its own orientation of the contact, which takes the strain. The learned potential PET-MAD chose each cell's endings and arrangement. Our DFT code then relaxed all but the semiconductor's middle in r²SCAN (PAW, 480 eV). A barrier joins r²SCAN's Fermi level to the bulk's HSE06 band edges through the electrostatic potential in that middle, with spin–orbit coupling in the valence edge. It and the interface energy are means of the cell's two interfaces. The interface energy is against the bulk semiconductor and the strained contact, whose strain energy is the learned potential's, at the chemical potentials given, which are in the middle of any range that is left free, and against the pure element for any added atoms. That with no reservoir has each cell at the potentials that favour it least, of those that the two crystals allow. A relaxation has settled once its forces are under 0.12 eV/Å and the next step promises under 0.03 eV, or once they are under 0.35 eV/Å and two steps have gained under 0.03 eV.", "check_against_measurements": {"summary": "This method failed its comparison with measurements on such contacts. Against published electron barriers of 28 contacts on ZnO and β-Ga₂O₃, it was 0.57 eV off (root mean square), and 0.28 eV too low on average. The difference between two contacts was 0.75 eV off, which is worse than the 0.25 eV of predicting none, as it makes barriers vary with the metal far more than measured ones do. Compounds and interface energies are unchecked. That comparison came before the search was made to favour stoichiometric faces, and a rerun of most of its cases was still worse than predicting none. The calculated gaps of ZnO and β-Ga₂O₃ are only 2.50 and 4.19 eV, against a measured 3.35 (as quoted in Allen's thesis, University of Canterbury, 2008) and 4.88 (as quoted by Mock et al., Physical Review B 96, 245205, 2017), so hole barriers are probably too low. So these values are this method's, and aren't known to be a real contact's.", "properties": {}}, "notes": ["with one cell, the barrier is that of the arrangement found, and another search could give a different one", "every interface is clean and at 0 K; the search lets the outer 3 to 4 Å of each crystal mix, which for a reactive metal can take up most or all of the contact, as that may be only 11 Å thick", "the search is short and can miss the lowest arrangement, and the barriers have no image lowering or band bending", "the k-mesh is shifted to leave out the zone's centre, so states at a band's very edge aren't sampled; a negative barrier means that the Fermi level lies in the band, and its size is rough", "VASP supplied the band edges' small steps from the k-mesh to the true extrema, and the spin–orbit shift", "in choosing the cells, any more or less O than a stoichiometric face has was priced at whichever end of the semiconductor's range of chemical potentials favours it least"], "electron_barrier_eV": 0.56, "hole_barrier_eV": 1.94, "hse06_band_gap_eV": 2.5, "interface_energy_J_per_m2": 0.88, "interface_energy_with_no_reservoir_J_per_m2": 1.03, "values_are": "means over the cells", "cells_without_a_result": 0, "barrier_standard_error_eV": 0.27, "barrier_standard_error_is": "from the 0.27 eV by which such a contact's cells usually scatter", "chemical_potentials_against_the_elements_eV": {"Zn": -1.64, "O": -1.64, "Pt": -0.49, "Te": -0.36}, "cells": [{"contact_face": "(0001)", "contact_strains_percent": [4.3, -6.7], "area_angstrom2": 67.7, "formula": "O64Pt20Te30Zn64", "electron_barrier_eV": 0.56, "hole_barrier_eV": 1.94, "interface_energy_J_per_m2": 0.88, "k_mesh": [4, 4, 1], "largest_force_eV_per_angstrom": 0.037, "relaxation_settled": true, "thickest_mixed_layer_angstrom": 0.0, "contact_atoms": 50, "contact_atoms_over_3.6_angstrom_from_the_semiconductors": 40, "structure_from_the_learned_potential": {"lattice_angstrom": [[-6.478, 0.0, 0.0], [-3.239, -10.451, 0.0], [-2.866, 0.765, 41.262]], "species": ["Te", "Te", "Te", "Te", "Te", "Pt", "Pt", "Pt", "Pt", "Pt", "Te", "Te", "Te", "Te", "Te", "O", "O", "O", "Zn", "O", "Zn", "Zn", "Zn", "Zn", "Zn", "O", "Zn", "O", "O", "Zn", "O", "O", "O", "Zn", "Zn", "O", "O", "Zn", "Zn", "O", "O", "O", "O", "Zn", "Zn", "Zn", "Zn", "Zn", "O", "Zn", "O", "Zn", "O", "Zn", "O", "Zn", "O", "Zn", "O", "Zn", "O", "Zn", "O", "Zn", "O", "Zn", "O", "Zn", "O", "Zn", "O", "Zn", "O", "Zn", "O", "Zn", "O", "Zn", "O", "Zn", "O", "Zn", "O", "Zn", "O", "Zn", "O", "Zn", "O", "Zn", "O", "Zn", "O", "Zn", "O", "Zn", "O", "Zn", "O", "Zn", "O", "Zn", "O", "Zn", "O", "Zn", "O", "Zn", "O", "Zn", "O", "Zn", "Zn", "Zn", "Zn", "O", "O", "O", "O", "Zn", "Zn", "Zn", "Zn", "O", "O", "O", "O", "O", "O", "O", "O", "Zn", "Zn", "Zn", "Zn", "Zn", "Zn", "Zn", "O", "Zn", "O", "O", "O", "Te", "Te", "Te", "Te", "Te", "Pt", "Pt", "Pt", "Pt", "Pt", "Te", "Te", "Te", "Te", "Te", "Te", "Te", "Te", "Te", "Te", "Pt", "Pt", "Pt", "Pt", "Pt", "Pt", "Pt", "Pt", "Pt", "Pt", "Te", "Te", "Te", "Te", "Te"], "cartesian_positions_angstrom": [[-4.321, -7.12, -15.734], [-4.302, -2.857, -15.697], [-1.052, -0.863, -15.679], [-7.493, -9.161, -15.652], [-7.488, -4.994, -15.651], [-3.294, -4.998, -14.364], [-3.293, -9.185, -14.316], [-3.279, -0.825, -14.235], [-6.533, -2.899, -14.206], [-6.526, -7.095, -14.2], [-2.358, -7.069, -12.896], [-5.489, -4.987, -12.836], [-5.537, -0.732, -12.837], [-2.332, -2.984, -12.825], [-5.482, -9.256, -12.77], [-1.601, -1.937, -10.247], [-4.837, -2.061, -10.223], [-4.843, -7.232, -10.214], [-1.652, -0.047, -10.168], [-8.068, -7.23, -10.176], [-4.882, -5.34, -10.14], [-4.889, -0.179, -10.056], [-8.103, -5.385, -9.894], [-6.483, -2.605, -9.389], [-3.201, -2.613, -9.39], [-3.258, -9.83, -9.35], [-3.237, -7.852, -9.372], [-6.519, -9.841, -9.334], [-3.267, -4.599, -9.336], [-6.442, -7.862, -9.361], [-6.479, -4.586, -9.301], [-6.478, -1.985, -7.474], [-3.229, -1.994, -7.475], [-6.492, -0.017, -7.438], [-3.243, -0.025, -7.43], [-3.234, -7.211, -7.462], [-6.47, -7.213, -7.456], [-3.258, -5.242, -7.414], [-6.466, -5.244, -7.399], [-8.106, -9.825, -6.542], [-1.626, -4.597, -6.537], [-4.866, -9.82, -6.537], [-4.858, -4.583, -6.518], [-4.855, -2.597, -6.548], [-1.613, -2.61, -6.542], [-8.093, -7.839, -6.54], [-4.85, -7.837, -6.535], [-1.62, -5.224, -4.656], [-8.096, -7.202, -4.671], [-4.858, -5.225, -4.646], [-4.857, -7.202, -4.668], [-8.098, -10.448, -4.66], [-4.858, -1.975, -4.674], [-4.858, -10.45, -4.657], [-1.619, -1.977, -4.673], [-3.239, -7.831, -3.74], [-3.239, -9.811, -3.74], [-6.478, -7.831, -3.74], [-6.478, -9.811, -3.74], [-6.478, -2.605, -3.74], [-6.478, -4.585, -3.74], [-3.239, -2.605, -3.74], [-3.239, -4.585, -3.74], [-6.478, -5.218, -1.87], [-6.478, -7.198, -1.87], [-3.239, -5.218, -1.87], [-3.239, -7.198, -1.87], [-6.478, -10.444, -1.87], [-3.239, -1.973, -1.87], [-3.239, -10.444, -1.87], [-6.478, -1.973, -1.87], [-8.097, -7.831, -0.935], [-8.097, -9.811, -0.935], [-4.858, -7.831, -0.935], [-4.858, -9.811, -0.935], [-4.858, -2.605, -0.935], [-4.858, -4.585, -0.935], [-1.619, -2.605, -0.935], [-1.619, -4.585, -0.935], [-4.858, -5.218, 0.935], [-4.858, -7.198, 0.935], [-1.619, -5.218, 0.935], [-8.097, -7.198, 0.935], [-4.858, -10.444, 0.935], [-1.619, -1.973, 0.935], [-8.097, -10.444, 0.935], [-4.858, -1.973, 0.935], [-6.478, -7.831, 1.87], [-6.478, -9.811, 1.87], [-3.239, -7.831, 1.87], [-3.239, -9.811, 1.87], [-3.239, -2.605, 1.87], [-3.239, -4.585, 1.87], [-6.478, -2.605, 1.87], [-6.478, -4.585, 1.87], [-3.239, -5.218, 3.74], [-3.239, -7.198, 3.74], [-6.478, -5.218, 3.74], [-6.478, -7.198, 3.74], [-3.239, -10.444, 3.74], [-6.478, -1.973, 3.74], [-6.478, -10.444, 3.74], [-3.239, -1.973, 3.74], [-4.858, -7.835, 4.659], [-4.859, -9.814, 4.672], [-8.097, -7.834, 4.657], [-8.098, -9.812, 4.672], [-1.618, -2.609, 4.659], [-1.62, -4.587, 4.671], [-4.858, -2.61, 4.649], [-4.859, -4.587, 4.669], [-4.864, -5.22, 6.536], [-1.626, 0.007, 6.542], [-8.1, -5.217, 6.543], [-4.863, 0.02, 6.546], [-4.858, -1.965, 6.52], [-8.09, -7.202, 6.534], [-4.85, -7.203, 6.539], [-1.614, -1.98, 6.54], [-3.251, -2.624, 7.407], [-6.458, -2.62, 7.42], [-6.471, -7.848, 7.429], [-3.228, -7.854, 7.428], [-3.246, -4.593, 7.461], [-6.479, -4.589, 7.464], [-6.479, -9.816, 7.47], [-3.248, -9.823, 7.472], [-3.238, -1.968, 9.308], [-6.471, -7.198, 9.334], [-3.196, -7.211, 9.335], [-6.455, -1.978, 9.34], [-3.279, -5.23, 9.369], [-6.472, -5.22, 9.375], [-3.248, 0.014, 9.384], [-0.032, 0.008, 9.385], [-1.616, -2.774, 9.899], [-4.834, -7.894, 10.085], [-8.067, -7.99, 10.094], [-1.645, -4.621, 10.186], [-4.838, -2.695, 10.174], [-8.122, -9.878, 10.22], [-4.882, -9.769, 10.229], [-4.875, -4.588, 10.23], [-4.247, -6.409, 12.778], [-7.458, -8.35, 12.842], [-4.268, -2.163, 12.847], [-0.923, -0.132, 12.854], [-7.4, -4.198, 12.898], [-3.215, -0.06, 14.208], [-3.225, -4.256, 14.216], [-3.229, -8.428, 14.259], [-6.455, -6.334, 14.291], [-6.452, -2.157, 14.386], [-2.263, -2.153, 15.669], [-2.245, -6.313, 15.667], [-5.465, -8.459, 15.676], [-5.437, -0.018, 15.72], [-5.432, -4.292, 15.743], [-7.756, -8.418, 18.642], [-4.517, -6.344, 18.649], [-1.283, -4.242, 18.627], [-4.519, -2.152, 18.659], [-1.283, -0.072, 18.633], [-3.561, -0.057, 19.896], [-3.559, -8.437, 19.894], [-6.802, -6.329, 19.89], [-3.558, -4.248, 19.895], [-6.805, -2.16, 19.892], [-2.581, -6.344, 21.375], [-5.816, -4.247, 21.381], [-2.585, -2.152, 21.377], [-5.818, -0.077, 21.382], [-5.818, -8.418, 21.378], [-8.099, -8.434, 22.63], [-4.857, -6.332, 22.648], [-1.624, -4.246, 22.62], [-4.859, -2.165, 22.651], [-1.624, -0.059, 22.632]]}, "structure_relaxed_in_r2scan": {"lattice_angstrom": [[-6.478, 0.0, 0.0], [-3.239, -10.451, 0.0], [-2.859, 0.804, 41.296]], "species": ["Te", "Te", "Te", "Te", "Te", "Pt", "Pt", "Pt", "Pt", "Pt", "Te", "Te", "Te", "Te", "Te", "O", "O", "O", "Zn", "O", "Zn", "Zn", "Zn", "Zn", "Zn", "O", "Zn", "O", "O", "Zn", "O", "O", "O", "Zn", "Zn", "O", "O", "Zn", "Zn", "O", "O", "O", "O", "Zn", "Zn", "Zn", "Zn", "Zn", "O", "Zn", "O", "Zn", "O", "Zn", "O", "Zn", "O", "Zn", "O", "Zn", "O", "Zn", "O", "Zn", "O", "Zn", "O", "Zn", "O", "Zn", "O", "Zn", "O", "Zn", "O", "Zn", "O", "Zn", "O", "Zn", "O", "Zn", "O", "Zn", "O", "Zn", "O", "Zn", "O", "Zn", "O", "Zn", "O", "Zn", "O", "Zn", "O", "Zn", "O", "Zn", "O", "Zn", "O", "Zn", "O", "Zn", "O", "Zn", "O", "Zn", "O", "Zn", "Zn", "Zn", "Zn", "O", "O", "O", "O", "Zn", "Zn", "Zn", "Zn", "O", "O", "O", "O", "O", "O", "O", "O", "Zn", "Zn", "Zn", "Zn", "Zn", "Zn", "Zn", "O", "Zn", "O", "O", "O", "Te", "Te", "Te", "Te", "Te", "Pt", "Pt", "Pt", "Pt", "Pt", "Te", "Te", "Te", "Te", "Te", "Te", "Te", "Te", "Te", "Te", "Pt", "Pt", "Pt", "Pt", "Pt", "Pt", "Pt", "Pt", "Pt", "Pt", "Te", "Te", "Te", "Te", "Te"], "cartesian_positions_angstrom": [[-4.318, -7.108, -15.738], [-4.304, -2.867, -15.707], [-1.065, -0.852, -15.688], [-7.516, -9.17, -15.67], [-7.509, -5.006, -15.672], [-3.294, -4.997, -14.367], [-3.3, -9.181, -14.329], [-3.289, -0.82, -14.26], [-6.537, -2.905, -14.257], [-6.533, -7.092, -14.248], [-2.343, -7.07, -12.921], [-5.501, -4.983, -12.88], [-5.549, -0.75, -12.87], [-2.321, -2.96, -12.865], [-5.504, -9.224, -12.824], [-1.6, -1.934, -10.236], [-4.829, -2.047, -10.208], [-4.836, -7.218, -10.225], [-1.642, -0.053, -10.138], [-8.064, -7.227, -10.165], [-4.876, -5.33, -10.134], [-4.877, -0.168, -10.04], [-8.096, -5.38, -9.906], [-6.477, -2.6, -9.393], [-3.198, -2.607, -9.382], [-3.25, -9.82, -9.338], [-3.236, -7.841, -9.374], [-6.506, -9.83, -9.322], [-3.259, -4.595, -9.331], [-6.431, -7.849, -9.368], [-6.474, -4.582, -9.295], [-6.476, -1.981, -7.466], [-3.228, -1.989, -7.461], [-6.488, -0.014, -7.437], [-3.239, -0.021, -7.427], [-3.235, -7.207, -7.454], [-6.467, -7.209, -7.45], [-3.255, -5.24, -7.419], [-6.465, -5.242, -7.403], [-8.103, -9.82, -6.535], [-1.624, -4.594, -6.532], [-4.862, -9.817, -6.53], [-4.856, -4.581, -6.514], [-4.855, -2.597, -6.55], [-1.611, -2.609, -6.542], [-8.091, -7.836, -6.546], [-4.85, -7.835, -6.536], [-1.62, -5.226, -4.66], [-8.096, -7.203, -4.667], [-4.858, -5.225, -4.651], [-4.857, -7.201, -4.662], [-8.098, -10.449, -4.663], [-4.858, -1.975, -4.668], [-4.858, -10.451, -4.659], [-1.619, -1.977, -4.666], [-3.239, -7.831, -3.74], [-3.239, -9.811, -3.74], [-6.478, -7.831, -3.74], [-6.478, -9.811, -3.74], [-6.478, -2.605, -3.74], [-6.478, -4.585, -3.74], [-3.239, -2.605, -3.74], [-3.239, -4.585, -3.74], [-6.478, -5.218, -1.87], [-6.478, -7.198, -1.87], [-3.239, -5.218, -1.87], [-3.239, -7.198, -1.87], [-6.478, -10.444, -1.87], [-3.239, -1.973, -1.87], [-3.239, -10.444, -1.87], [-6.478, -1.973, -1.87], [-8.097, -7.831, -0.935], [-8.097, -9.811, -0.935], [-4.858, -7.831, -0.935], [-4.858, -9.811, -0.935], [-4.858, -2.605, -0.935], [-4.858, -4.585, -0.935], [-1.619, -2.605, -0.935], [-1.619, -4.585, -0.935], [-4.858, -5.218, 0.935], [-4.858, -7.198, 0.935], [-1.619, -5.218, 0.935], [-8.097, -7.198, 0.935], [-4.858, -10.444, 0.935], [-1.619, -1.973, 0.935], [-8.097, -10.444, 0.935], [-4.858, -1.973, 0.935], [-6.478, -7.831, 1.87], [-6.478, -9.811, 1.87], [-3.239, -7.831, 1.87], [-3.239, -9.811, 1.87], [-3.239, -2.605, 1.87], [-3.239, -4.585, 1.87], [-6.478, -2.605, 1.87], [-6.478, -4.585, 1.87], [-3.239, -5.218, 3.74], [-3.239, -7.198, 3.74], [-6.478, -5.218, 3.74], [-6.478, -7.198, 3.74], [-3.239, -10.444, 3.74], [-6.478, -1.973, 3.74], [-6.478, -10.444, 3.74], [-3.239, -1.973, 3.74], [-4.858, -7.837, 4.661], [-4.859, -9.814, 4.666], [-8.097, -7.835, 4.661], [-8.098, -9.812, 4.666], [-1.618, -2.611, 4.663], [-1.62, -4.588, 4.667], [-4.859, -2.611, 4.653], [-4.859, -4.587, 4.662], [-4.867, -5.218, 6.537], [-1.629, 0.008, 6.543], [-8.103, -5.215, 6.548], [-4.863, 0.02, 6.548], [-4.862, -1.964, 6.517], [-8.094, -7.2, 6.53], [-4.855, -7.2, 6.531], [-1.616, -1.977, 6.535], [-3.253, -2.622, 7.41], [-6.461, -2.619, 7.426], [-6.474, -7.848, 7.432], [-3.235, -7.853, 7.427], [-3.251, -4.59, 7.452], [-6.481, -4.586, 7.457], [-6.482, -9.815, 7.463], [-3.25, -9.821, 7.46], [-3.242, -1.965, 9.302], [-6.476, -7.194, 9.328], [-3.21, -7.206, 9.323], [-6.462, -1.973, 9.338], [-3.29, -5.224, 9.37], [-6.477, -5.216, 9.379], [-3.251, 0.018, 9.39], [-0.037, 0.015, 9.381], [-1.622, -2.77, 9.913], [-4.844, -7.888, 10.092], [-8.081, -7.986, 10.068], [-1.654, -4.62, 10.169], [-4.843, -2.693, 10.158], [-8.128, -9.869, 10.212], [-4.883, -9.763, 10.22], [-4.881, -4.582, 10.233], [-4.233, -6.401, 12.818], [-7.449, -8.379, 12.874], [-4.252, -2.168, 12.884], [-0.939, -0.129, 12.887], [-7.41, -4.217, 12.92], [-3.211, -0.069, 14.254], [-3.216, -4.256, 14.254], [-3.22, -8.433, 14.281], [-6.448, -6.342, 14.306], [-6.452, -2.161, 14.384], [-2.241, -2.161, 15.679], [-2.225, -6.326, 15.675], [-5.452, -8.46, 15.68], [-5.438, -0.037, 15.723], [-5.432, -4.29, 15.736], [-7.749, -8.409, 18.654], [-4.507, -6.325, 18.656], [-1.28, -4.23, 18.635], [-4.505, -2.138, 18.663], [-1.276, -0.058, 18.64], [-3.554, -0.044, 19.897], [-3.559, -8.423, 19.89], [-6.799, -6.313, 19.886], [-3.556, -4.233, 19.895], [-6.798, -2.148, 19.886], [-2.587, -6.35, 21.389], [-5.82, -4.255, 21.401], [-2.583, -2.162, 21.393], [-5.821, -0.086, 21.398], [-5.82, -8.423, 21.398], [-8.109, -8.439, 22.629], [-4.862, -6.342, 22.652], [-1.635, -4.257, 22.625], [-4.862, -2.171, 22.648], [-1.632, -0.071, 22.635]]}}], "notes_on_the_results": {"notes": ["the search could add or remove atoms at the chemical potentials given, as if from a reservoir, and the interface energy includes what that gained; had the two crystals been their only source, with pure elements left over, the same cells would give 1.03 J/m², or less if those elements reacted in turn"]}, "run_times": ["structure search with the learned potential PET-MAD (178 atoms): 883 s on 16 vCPUs (AMD EPYC).", "r²SCAN relaxation in our DFT code (178 atoms): 165 s on 16 vCPUs (Intel Xeon).", "r²SCAN single point in our DFT code (178 atoms): 566 s on 60 vCPUs (Intel Xeon)."]}